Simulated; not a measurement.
{"formula": "Ca2Pd3O8", "space_group": "C2/m", "property": "phonon spectrum", "method": {"name": "harmonic phonons by finite displacements in r²SCAN", "program": "The DFT code for the forces and phonopy 4.13 for the interpolation, with our own scripts for the force constants and sums", "known_error": "In our tests of r²SCAN on insulators without moments, the highest optical frequency at Γ, without any longitudinal shift, was typically 1.3% from the measured one (91 crystals) and the entropy at 298 K 1.2% (62), with nine in ten within about 6 and 4%, but one soft polar mode was 30% too low."}, "notes": ["The force constants are from frozen waves at 6 distinct wavevectors, on a superlattice that is at least 10 Å across.", "The LO–TO splitting is from Born charges and ε∞ found by perturbation theory with r²SCAN.", "The optical frequencies at Γ are without the shift of the longitudinal modes.", "The sums over the modes are given whether or not the crystal survives to each temperature, and leave out anharmonicity and thermal expansion.", "An instability between the calculated wavevectors could be missed, as could a weak one to a uniform strain.", "The Debye temperature is that of a Debye spectrum with the same mean frequency, and can lie far from the usual one, which rests on the sound waves.", "The dispersion's lines are in the reciprocal axes of the conventional cell, and run from Γ up to the wave that doubles the primitive cell. A point with * is interpolated, which is least sure for the lowest branches, and can make a real mode imaginary. At ζ = 0 the longitudinal modes have their shift for that direction.", "Wavevectors q are in the reciprocal axes of the conventional cell.", "The remaining notes are on the crystal's structure and ground state.", "In our tests on compounds of Rh, Ir, Pd, Pt or Au with oxygen or a halogen, the gap in r²SCAN was typically 30 to 50% narrower than HSE06's, which may itself be too wide."], "structure": {"cell": {"a": 11.07, "b": 6.129, "c": 5.191, "beta": 109.93}, "sites": [["Ca", "4i", 0.2791, 0, 0.8422], ["Pd", "2a", 0, 0, 0], ["Pd", "4h", 0, 0.2538, 0.5], ["O", "4i", 0.099, 0, 0.4069], ["O", "4i", 0.3964, 0, 0.5549], ["O", "8j", 0.1078, 0.2234, 0.8958]], "relaxed_in": "r²SCAN", "starting_structure": "a calculated one from the Open Quantum Materials Database"}, "values": {"has_imaginary_modes": false, "highest_frequency_cm-1": 666, "optical_frequencies_at_gamma_cm-1": [163, 165, 182, 200, 207, 217, 221, 240, 245, 248, 257, 268, 302, 329, 340, 342, 383, 404, 432, 477, 477, 478, 507, 518, 523, 528, 531, 549, 554, 562, 568, 585, 587, 600, 612, 638], "highest_longitudinal_frequency_at_gamma_cm-1": 666, "frequencies_at_zone_boundary_cm-1": {"q = (1, 0, 0)": [63, 65, 126, 136, 177, 178, 178, 188, 204, 216, 228, 235, 271, 275, 279, 315, 322, 343, 349, 400, 403, 427, 470, 473, 482, 496, 521, 526, 530, 530, 534, 551, 556, 565, 600, 602, 609, 651, 666], "q = (1/2, 1/2, 1/2)": [82, 124, 126, 136, 151, 182, 186, 194, 195, 212, 222, 237, 246, 263, 280, 288, 303, 312, 380, 382, 398, 464, 475, 483, 484, 496, 529, 531, 536, 543, 543, 556, 581, 584, 589, 599, 611, 619, 627], "q = (1/2, 1/2, 0)": [85, 89, 96, 133, 158, 184, 186, 204, 210, 226, 229, 244, 246, 255, 285, 303, 311, 326, 361, 365, 398, 451, 471, 477, 497, 505, 517, 525, 529, 552, 553, 567, 570, 583, 585, 605, 608, 627, 642], "q = (1, 0, 1/2)": [91, 91, 120, 139, 140, 173, 184, 186, 190, 218, 222, 233, 240, 272, 293, 295, 306, 335, 377, 391, 409, 447, 455, 459, 483, 492, 516, 528, 536, 538, 549, 559, 574, 578, 586, 604, 625, 633, 638], "q = (0, 0, 1/2)": [96, 114, 115, 118, 152, 177, 190, 191, 204, 214, 240, 250, 250, 275, 280, 287, 287, 339, 372, 387, 405, 449, 462, 466, 494, 495, 512, 529, 529, 542, 560, 560, 569, 581, 590, 598, 612, 622, 625]}, "dispersion_cm-1": {"(ζ, 0, 0)": {"ζ = 0": [0, 0, 0, 164, 165, 182, 200, 207, 217, 221, 240, 248, 257, 264, 302, 308, 329, 340, 349, 383, 407, 432, 477, 477, 478, 508, 518, 523, 528, 531, 549, 554, 562, 568, 585, 593, 600, 638, 666], "ζ = 1/2*": [32, 46, 86, 162, 169, 171, 190, 196, 207, 220, 232, 239, 272, 272, 295, 308, 326, 344, 344, 393, 405, 429, 474, 475, 479, 502, 523, 524, 526, 531, 541, 556, 556, 564, 596, 596, 606, 644, 666], "ζ = 1": [63, 65, 126, 136, 177, 178, 178, 188, 204, 216, 228, 235, 271, 275, 279, 315, 322, 343, 349, 400, 403, 427, 470, 473, 482, 496, 521, 526, 530, 530, 534, 551, 556, 565, 600, 602, 609, 651, 666]}, "(0, ζ, 0)": {"ζ = 0": [0, 0, 0, 163, 165, 187, 200, 207, 217, 221, 240, 245, 255, 257, 268, 302, 329, 340, 342, 383, 404, 432, 477, 478, 491, 507, 518, 523, 528, 549, 552, 554, 568, 578, 587, 600, 612, 638, 645], "ζ = 1/2*": [79, 86, 108, 138, 145, 180, 198, 202, 211, 222, 231, 245, 248, 251, 286, 303, 311, 327, 361, 366, 398, 451, 470, 477, 498, 503, 517, 526, 528, 552, 556, 564, 569, 583, 591, 600, 616, 624, 638], "ζ = 1": [63, 65, 126, 136, 177, 178, 178, 188, 204, 216, 228, 235, 271, 275, 279, 315, 322, 343, 349, 400, 403, 427, 470, 473, 482, 496, 521, 526, 530, 530, 534, 551, 556, 565, 600, 602, 609, 651, 666]}, "(0, 0, ζ)": {"ζ = 0": [0, 0, 0, 164, 165, 182, 200, 213, 217, 221, 240, 248, 252, 257, 269, 302, 329, 340, 342, 383, 405, 432, 477, 477, 478, 518, 523, 524, 528, 531, 554, 562, 568, 574, 585, 600, 612, 638, 651], "ζ = 1/4*": [50, 57, 101, 150, 164, 182, 193, 197, 199, 221, 233, 255, 259, 262, 270, 293, 316, 336, 358, 387, 405, 439, 469, 473, 488, 507, 522, 523, 531, 532, 558, 560, 571, 575, 587, 600, 611, 630, 640], "ζ = 1/2": [96, 114, 115, 118, 152, 177, 190, 191, 204, 214, 240, 250, 250, 275, 280, 287, 287, 339, 372, 387, 405, 449, 462, 466, 494, 495, 512, 529, 529, 542, 560, 560, 569, 581, 590, 598, 612, 622, 625]}}, "density_of_states": {"bin_width_cm-1": 40, "percent_of_modes": [0, 2, 4, 5, 9, 8, 7, 8, 3, 5, 2, 6, 8, 13, 10, 8, 1]}, "mean_frequency_cm-1": 378, "mean_frequency_by_element_cm-1": {"Ca": 224, "Pd": 265, "O": 459}, "debye_temperature_of_the_mean_frequency_K": 725, "widest_gap_cm-1": 18, "branch_groups": [{"branches": 21, "range_cm-1": [0, 409], "kinetic_energy_percent": {"O": 37, "Pd": 35, "Ca": 28}}, {"branches": 18, "range_cm-1": [427, 666], "kinetic_energy_percent": {"O": 90}}], "zero_point_energy_meV_per_atom": 70.3, "vibrational_free_energy_meV_per_atom": {"50 K": 70, "100 K": 69, "200 K": 62, "298 K": 48, "600 K": -31, "1000 K": -191}, "vibrational_entropy_J_per_K_mol_atoms": {"50 K": 0.9, "100 K": 3.6, "200 K": 10.6, "298 K": 17.2, "600 K": 32.0, "1000 K": 44.1}, "isochoric_heat_capacity_J_per_K_mol_atoms": {"50 K": 2.0, "100 K": 6.4, "200 K": 14.2, "298 K": 18.6, "600 K": 23.0, "1000 K": 24.2}, "isochoric_specific_heat_at_298_K_J_per_g_K": 0.459, "mean_on_site_force_constant_N_per_m": {"Ca": 132, "Pd": 591, "O": 218}, "rms_displacement_along_one_axis_at_298_K_Å": {"Ca": 0.079, "Pd": 0.062, "O": 0.082}, "rms_displacement_along_one_axis_at_0_K_Å": {"Ca": 0.046, "Pd": 0.03, "O": 0.054}, "rms_displacement_by_axis_at_298_K_Å": {"Ca": {"a": 0.078, "b": 0.078, "c": 0.082}, "Pd": {"a": 0.067, "b": 0.059, "c": 0.058}, "O": {"a": 0.083, "b": 0.079, "c": 0.082}}}, "ground_state": {"method": "r²SCAN", "program": "dft", "energy_above_hull_meV_per_atom": 5, "magnetic_order": "none"}, "notes_on_the_results": {"notes": ["The zone's boundary is listed only where a wave doubles the cell. The softest mode there has 73% of its kinetic energy on Pd and 25% on O, and moves the atoms mostly along b.", "The remaining notes are on the crystal's structure and ground state.", "The crystal lies 5 meV per atom above another structure of this formula, one built by analogy with a form of Ca₂Pt₃O₈, in space group R-3m."]}, "run_times": {"this_property": ["r²SCAN single point (13 atoms, 192 k-points): 18 s on 4 vCPUs (AMD EPYC).", "r²SCAN single point, 105 runs: from 9 s (13 atoms, 192 k-points) to 59 s (26 atoms, 96 k-points) on 16 vCPUs, summing to 37 min.", "r²SCAN DFPT permittivity and Born charges with their ground state (13 atoms, 135 k-points, further k-points of its own for the field's response): 22 s on 16 vCPUs (AMD EPYC).", "phonopy, phonon spectrum and thermal properties from given force constants (13 atoms): 24 s on 4 vCPUs (Intel Xeon).", "phonopy, phonon density of states from given force constants (13 atoms): 9 s on 4 vCPUs (Intel Xeon).", "phonopy, phonon dispersion from given force constants (13 atoms): 2 s on 4 vCPUs (Intel Xeon).", "Together these used 10 vCPU-hours."]}}